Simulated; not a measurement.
{"formula": "PbTe", "space_group": "Fm-3m", "property": "relaxed structure and ground state", "method": {"name": "rev-vdW-DF2", "program": "VASP 6.6.1", "in_general": "The crystal is relaxed with density functional theory in VASP, a plane-wave PAW code, using rev-vdW-DF2, a nonlocal van der Waals functional, with spin. DFT starts from a learned potential's guess (PET-MAD or PET-OMat) where that lies near the starting structure, and from the starting structure too where the guess goes far. A few collinear magnetic orders are tried wherever a moment survives, and the relaxation keeps the starting symmetry unless such an order lowers it. All this is at 0 K, for perfectly ordered crystals, without zero-point energy, spin–orbit coupling or a Hubbard U. VASP gives the energies, forces and stresses, and our own optimiser moves the atoms and the cell, with the stress corrected for the finite cutoff.", "caveats": ["Spin–orbit coupling, which is left out, may narrow or close this gap. In our tests on 186 insulators with lead, pooled over methods from PBE and r²SCAN to hybrids and G₀W₀, it took 0.3 eV off the gap in the median, and up to 1.4."]}, "structure": {"cell": {"a": 6.518}, "sites": [["Pb", "4a", 0, 0, 0], ["Te", "4b", 0.5, 0.5, 0.5]], "relaxed_in": "rev-vdW-DF2", "starting_structure": "a measured one from the Crystallography Open Database", "before_relaxation": {"space_group": "Fm-3m", "cell": {"a": 6.454}, "sites": [["Pb", "4a", 0, 0, 0], ["Te", "4b", 0.5, 0.5, 0.5]]}}, "values": {"volume_Å3_per_atom": 34.61, "density_g_per_cm3": 8.03, "formation_energy_eV_per_atom": -0.39, "band_gap_eV": 0.77, "least_direct_gap_eV": 0.77, "magnetic_order": "none"}, "measured": ["Measured at 298 K: a = 6.454 Å (Noda et al., Acta Crystallographica C, 1987; COD 9011358). The relaxed volume is 3.0% larger."], "notes_on_the_results": {"notes": ["Relaxed PbTe: space group Fm-3m, 2 atoms in the primitive cell, 34.61 Å³ per atom, 8.03 g/cm³", "Neighbours: Pb has 6 Te at 3.26 Å [PbTe₆ octahedron]. Te has 6 Pb at 3.26 Å.", "Formation energy: −0.390 eV per atom, from fcc Pb (space group Fm-3m) and trigonal Te (space group P3_121).", "Magnetism: no moments survive from a start with parallel spins.", "Band gap (rev-vdW-DF2): 0.77 eV, direct, at L. Spin–orbit coupling, which is left out, may narrow or close this gap. In our tests on 186 insulators with lead, pooled over methods from PBE and r²SCAN to hybrids and G₀W₀, it took 0.3 eV off the gap in the median, and up to 1.4."]}, "run_times": {"this_calculation": ["VASP, rev-vdW-DF2 single point, 2 runs (2 atoms): 16 s (4×4×4 k-mesh, spin-polarised, light settings) and 18 s (7×7×7 k-mesh) on 16 vCPUs (AMD EPYC).", "The learned potential PET-OMat, finite-difference Hessian to precondition DFT's relaxation (2 atoms): 7 s on 4 vCPUs (AMD EPYC).", "VASP, rev-vdW-DF2 relaxation (2 atoms, 5×5×5 k-mesh, 3 steps): 38 s on 16 vCPUs (Intel Xeon).", "VASP, rev-vdW-DF2 single point with band energies (2 atoms, 5×5×5 k-mesh, bands at 61 k-points): 21 s on 16 vCPUs (AMD EPYC).", "Together these used 25 vCPU-minutes."]}}